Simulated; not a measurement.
{"formula": "BaTeSe3", "space_group": "P2_1/m", "property": "electric field gradients and quadrupole couplings", "method": {"name": "r²SCAN+rVV10", "program": "dft", "known_error": "In our tests on 74 crystals, 83 quadrupole couplings of various elements lay typically 10% from the measured ones, and within 25% four times in five, though small ones can be far off."}, "notes": ["The gradients are for atoms at rest. Vzz is the tensor's principal value of largest size. A coupling is the size of eQVzz/h, for the isotope's tabulated quadrupole moment Q (Stone, IAEA, INDC(NDS)-0833, 2021). A site's number counts its element's sites in the structure's order.", "Spin–orbit coupling is left out, which can move the gradients at and beside Te. In our tests it moved some heavy elements' by next to nothing, and Bi's in Bi₂Se₃ by over half.", "The remaining notes are on the crystal's structure and ground state.", "Without spin–orbit coupling, a narrow gap in r²SCAN+rVV10 of a compound of Sb, Te, Hg or Tl can be too wide as well as too narrow."], "caution": "Some of these results are doubtful; see the notes after them.", "structure": {"cell": {"a": 6.071, "b": 7.195, "c": 7.576, "beta": 107.85}, "sites": [["Ba", "2e", 0.1831, 0.25, 0.2928], ["Te", "2e", 0.4667, 0.25, 0.8763], ["Se", "2e", 0.8636, 0.25, 0.8421], ["Se", "4f", 0.3055, 0.5242, 0.6727]], "relaxed_in": "r²SCAN+rVV10", "starting_structure": "a calculated one from the Alexandria database"}, "values": {"sites": {"Ba": {"Vzz_1e21_V_per_m2": -3.62, "asymmetry": 0.82, "Vzz_axis": "at 33° to its shortest bond (to Se)", "isotope": "137Ba", "quadrupole_coupling_size_MHz": 20.7, "highest_NQR_line_MHz": 11.4}, "Te": {"Vzz_1e21_V_per_m2": -30.6, "asymmetry": 0.03}, "Se1": {"Vzz_1e21_V_per_m2": 53.6, "asymmetry": 0.02}, "Se2": {"Vzz_1e21_V_per_m2": 47.3, "asymmetry": 0.12}}}, "ground_state": {"method": "r²SCAN+rVV10", "program": "dft", "energy_above_hull_meV_per_atom": 35, "magnetic_order": "none"}, "notes_on_the_results": {"notes": ["Where the asymmetry is near 1, Vzz's sign and axis say little.", "The remaining notes are on the crystal's structure and ground state.", "The crystal lies 35 meV per atom above another structure of this formula, one built by analogy with a form of BaTeS₃, in space group Pnma."]}, "run_times": {"this_property": ["r²SCAN+rVV10 single point with electric field gradients (10 atoms, 120 k-points): 23 s on 4 vCPUs (AMD EPYC)."]}}